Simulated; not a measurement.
{"formula": "Mg3V2O8", "space_group": "Cmce", "property": "core-level shift in X-ray photoemission", "of": {"line": "V 2p", "reference": "vanadium, in space group 229"}, "method": {"name": "r²SCAN without spin–orbit coupling, with a core electron taken out of one atom in a supercell of 104 atoms, and the valence electrons relaxed (ΔSCF). Our own script subtracts the reference crystal's result", "program": "VASP 6.6.1, with our DFT code and pydefect 0.10.1 for a charged supercell's images", "known_error": "In our tests on 16 lines of oxides with a gap, 11 shifts were 0.4 to 1.5 eV above the measured ones, by 1.1 on average, and the others, which were Ti's and those of the narrow-gap Bi₂O₂Se, were up to 0.8 below them."}, "notes": ["The hole leaves the supercell charged. The screening part includes a correction of +0.55 eV for its periodic images, with the electrons' permittivity of 3.5 to 3.6 that our DFT code gives in r²SCAN.", "Counted from the valence band's top, as the known error's measurements of such crystals are too, a shift tells as much of that top as of the atom's charge. Counted from the Fermi level, as most spectra are, the line would lie higher by up to that top's real distance from the conduction band. The top is r²SCAN's, whose error differs between kinds of state, so a small shift between two crystals with unlike tops may be the functional's.", "A positive shift is a higher binding energy than the reference's. The initial-state part is from the level's depth in the ground state, and the screening part is positive where the hole is screened less well than in the reference. Satellites, vibrations and surfaces are left out.", "The level's depth is from the crystal's own cell, and the screening part from two runs of the supercell with the same settings, with the hole and without. There the hole's atom is a species of its own, and the others may have softer PAW files.", "The reference was calculated at its measured structure.", "The remaining notes are on the crystal's structure and ground state.", "In our tests on thirteen oxides of pentavalent V, the gap in r²SCAN was from 13% narrower than the measured one to 30% wider, and more often wider."], "caution": "The crystal's structure or ground state is in some doubt; see the notes after the results.", "values": {"binding_energy_from_the_valence_band_top_eV": 514.56, "binding_energy_shift_eV": 2.46, "initial_state_part_eV": 0.27, "screening_part_eV": 2.18, "counted_from": "the valence band's top", "reference_counted_from": "the Fermi level"}, "structure": {"cell": {"a": 6.032, "b": 11.436, "c": 8.292}, "sites": [["Mg", "4a", 0, 0, 0], ["Mg", "8e", 0.25, 0.1357, 0.25], ["V", "8f", 0, 0.1203, 0.6197], ["O", "8f", 0, 0.0024, 0.2458], ["O", "8f", 0, 0.2482, 0.7262], ["O", "16g", 0.2285, 0.1176, 0.501]], "relaxed_in": "r²SCAN", "starting_structure": "a calculated one from the Materials Project"}, "ground_state": {"method": "r²SCAN", "program": "our DFT code", "energy_above_hull_meV_per_atom": 0, "magnetic_order": "none"}, "notes_on_the_results": {"notes": ["The remaining notes are on the crystal's structure and ground state.", "Learned potentials relaxed some other structures of this formula and put them higher, and DFT didn't calculate them, so one may still be lower."]}, "run_times": {"this_property": ["Our DFT code, r²SCAN DFPT permittivity and Born charges with their ground state (26 atoms, 45 k-points, 45-point k-mesh for the density and further k-points of its own for the field's response): 12 s on 16 vCPUs (AMD EPYC).", "pydefect, image-charge correction: 1 s on 4 vCPUs (AMD EPYC).", "Its runs, timed or not, include those on its reference."]}}